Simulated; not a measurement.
{"formula": "ScIrZn2", "space_group": "I4/mmm", "property": "electric field gradients and quadrupole couplings", "method": {"name": "r²SCAN", "program": "dft", "known_error": "These runs use's own PAW data, which differ from the ground state's."}, "notes": ["The gradients are for atoms at rest. Vzz is the tensor's principal value of largest size. A coupling is the size of eQVzz/h, for the isotope's tabulated quadrupole moment Q (Stone, IAEA, INDC(NDS)-0833, 2021).", "Spin–orbit coupling is left out, which can move the gradients at and beside Ir. In our tests it moved some heavy elements' by next to nothing, and Bi's in Bi₂Se₃ by over half."], "caution": "Some of these results are doubtful; see the notes after them.", "structure": {"cell": {"a": 3.921, "c": 7.877}, "sites": [["Sc", "2a", 0, 0, 0], ["Ir", "2b", 0, 0, 0.5], ["Zn", "4d", 0, 0.5, 0.25]], "relaxed_in": "r²SCAN", "starting_structure": "a calculated one from the Alexandria database"}, "values": {"sites": {"Sc": {"Vzz_1e21_V_per_m2": 6.15, "asymmetry": 0.0, "isotope": "45Sc", "quadrupole_coupling_size_MHz": 32.7, "highest_NQR_line_MHz": 7.01}, "Ir": {"Vzz_1e21_V_per_m2": -1.58, "asymmetry": 0.0, "Vzz_axis": "along c", "isotope": "191Ir", "quadrupole_coupling_size_MHz": 31.3, "highest_NQR_line_MHz": 15.6}, "Zn": {"Vzz_1e21_V_per_m2": -4.9, "asymmetry": 0.0, "isotope": "67Zn", "quadrupole_coupling_size_MHz": 14.5, "highest_NQR_line_MHz": 4.34}}}, "ground_state": {"method": "r²SCAN", "program": "dft", "energy_above_hull_meV_per_atom": 74, "magnetic_order": "none"}, "notes_on_the_results": {"notes": ["By Löwdin's projections in the DFT code, Ir's d orbitals hold 8.37 electrons, and dxy + dx²−y² − (dxz + dyz)/2 − dz² is +0.06, with z along the axis of Vzz. These counts move charge from anions to cations, so they compare only between sites with like neighbours, and to about 0.03 electron. A positive imbalance makes Vzz more positive, but uneven p orbitals, which aren't counted, often outweigh it.", "The gradient at Ir is less sure than the known error says.", "At Sc and Zn, a coarser mesh of k-points may change the gradient by up to a quarter, or by 0.04 × 10²¹ V/m² where it is small."]}, "run_times": {"this_property": ["r²SCAN single point with electric field gradients (4 atoms, 16,000 k-points): 2.7 min on 4 vCPUs (Intel Xeon).", "r²SCAN single point with electric field gradients on a coarser k-mesh as a check (4 atoms, 6,615 k-points): 36 s on 4 vCPUs (Intel Xeon).", "r²SCAN single point (4 atoms, 3,456 k-points): 23 s on 4 vCPUs (AMD EPYC).", "Together these used 15 vCPU-minutes."]}}